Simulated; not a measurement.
{"formula": "Cs2SnI6", "space_group": "Fm-3m", "property": "relaxed structure and ground state", "method": {"name": "HSEsol", "program": "dft", "in_general": "The crystal is relaxed with density functional theory in a plane-wave PAW code, using HSEsol, a hybrid of PBEsol with a quarter of exact exchange at short range, with spin. DFT starts from a learned potential's guess (PET-MAD or PET-OMat) where that lies near the starting structure, and from the starting structure too where the guess goes far. A few collinear magnetic orders are tried wherever a moment survives, and the relaxation keeps the starting symmetry unless such an order lowers it. All this is at 0 K, for perfectly ordered crystals, without zero-point energy, spin–orbit coupling, a Hubbard U or long-range dispersion forces. Here r²SCAN relaxes each crystal first and searches its magnetic orders. HSEsol then relaxes it again on a coarser k-mesh, and its energy is corrected to the usual mesh by the change that r²SCAN shows between the two. In HSE06, where we tested it, that leaves an error of about 2 meV per atom in an insulator, and up to 20 in a metal. Where both functionals give a crystal no moments and a gap of over 0.15 eV, and r²SCAN shows that the coarser mesh displaces its structure, that is corrected in the same way.", "caveats": ["Spin–orbit coupling, which is left out, may narrow this gap. In our tests on 207 iodides, pooled over methods from PBE and r²SCAN to hybrids and G₀W₀, it took 0.2 eV off the gap in the median, and up to 0.5.", "HSEsol keeps HSE06's screening length, which HSE06's authors chose partly by its agreement with 13 solids' measured band gaps, and this crystal may have been among them."]}, "values": {"volume_Å3_per_atom": 43.52, "density_g_per_cm3": 4.86, "formation_energy_eV_per_atom": -1.023, "band_gap_eV": 0.89, "least_direct_gap_eV": 0.89, "magnetic_order": "none"}, "structure": {"cell": {"a": 11.615}, "sites": [["Cs", "8c", 0.25, 0.25, 0.25], ["Sn", "4a", 0, 0, 0], ["I", "24e", 0.2446, 0, 0]], "relaxed_in": "HSEsol", "starting_structure": "a measured one from the Crystallography Open Database", "before_relaxation": {"space_group": "Fm-3m", "cell": {"a": 11.628}, "sites": [["Cs", "8c", 0.25, 0.25, 0.25], ["Sn", "4a", 0, 0, 0], ["I", "24e", 0.2454, 0, 0]]}}, "measured": ["Measured at an unlisted temperature: a = 11.628 Å (Stoumpos et al., Inorganic Chemistry, 2013; COD 4335642). The relaxed volume is 0.3% smaller. In the measured cell, the relaxed fractional coordinates put every atom within 0.01 Å of its measured place."], "notes_on_the_results": {"notes": ["Relaxed Cs₂SnI₆: space group Fm-3m, 9 atoms in the primitive cell, 43.52 Å³ per atom, 4.86 g/cm³", "Neighbours: Cs has 12 I at 4.11 Å [CsI₁₂ cuboctahedron]. Sn has 6 I at 2.84 Å [SnI₆ octahedron]. I has 1 Sn at 2.84 Å and 4 Cs at 4.11 Å.", "Formation energy: −1.023 eV per atom, from bcc Cs (space group Im-3m), grey Sn (space group Fd-3m) and solid I₂ (space group Cmce).", "Magnetism: no moments.", "r²SCAN had relaxed the crystal to 46.10 Å³ per atom.", "Band gap (HSEsol): 0.89 eV, direct, at Γ. Spin–orbit coupling, which is left out, may narrow this gap. In our tests on 207 iodides, pooled over methods from PBE and r²SCAN to hybrids and G₀W₀, it took 0.2 eV off the gap in the median, and up to 0.5. On this structure r²SCAN's gap is 0.48 eV, and direct."]}, "run_times": {"this_calculation": ["r²SCAN single point, 3 runs (9 atoms): from 5 s (3×3×3 k-mesh) to 9 s (3×3×3 k-mesh, spin-polarised) on 4 vCPUs (Intel Xeon), summing to 21 s.", "r²SCAN relaxation, 2 runs (9 atoms): 12 s (5×5×5 k-mesh, 2 steps) and 16 s (4×4×4 k-mesh, 6 steps) on 4 vCPUs (Intel Xeon).", "HSEsol relaxation (9 atoms, 3×3×3 k-mesh, 5 steps): 97 s on 16 vCPUs (AMD EPYC).", "r²SCAN single point with band energies, 2 runs (9 atoms, 4×4×4 k-mesh): 5 s (bands at 2 k-points) and 11 s (bands at 32 k-points) on 4 vCPUs (Intel Xeon).", "HSEsol single point (9 atoms, 4×4×4 k-mesh): 46 s on 16 vCPUs (Intel Xeon).", "Together these used 42 vCPU-minutes."]}}